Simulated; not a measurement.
{"material": "amorphous SiO₂/largely crystalline HfO₂ with an oxide layer of 50% Al and 50% B", "family": "dipole layers between amorphous silica and largely crystalline hafnia", "design": {"dopant": "Al", "codopant": "B", "share": 50}, "added_cations_1e14_per_cm2": {"Al": 3.63, "B": 3.63}, "method": "Learned potentials made this structure. NEP89 quenched the two films, and PET-MAD relaxed them, and then, with every mass set to 25 u, melted the middle of the stack at 5000 K, held it at 3200 K for 4.5 ps, cooled it to 1400 K in 9 ps and then to 100 K, and relaxed it. r²SCAN at 500 eV (PAW, Γ point, dipole correction) then relaxed it for up to 12 steps, towards 0.12 eV/Å. Atoms tagged 0 stayed where the potentials put them, and those tagged 2 moved as one body. The undoped stacks' and crystalline oxides' values were calculated beforehand in the DFT code, with the same PAW files. A threshold shift is the vacuum step of a blank, which is the same stack with a layer of HfO₂, less this stack's.", "check_against_measurements": "This method missed its check: for six elements, differences between mean shifts were 0.32 V off, where 0.25 was allowed and predicting no change gives 0.44. That supports a large change's direction, and not its size. The other quantities are unchecked. Measured with Al alone, in other stacks: +40 mV for each 10¹⁴/cm² (Suarez-Segovia et al., IEEE Electron Device Letters), and +0.12 V for 0.56 nm of its oxide (Zheng et al., IEEE Transactions on Electron Devices, 2022). No measured shift was compared for B.", "limits": "There is no silicon channel, gate metal or fixed charge, and the layer was put at the interface by hand. The potentials have no explicit long-range electrostatics. PET-MAD's energies favour large dipoles more than r²SCAN's do, so it probably exaggerates differences between layers. The slab's free faces can set its gap. The melt's height is fixed by an assumed volume for each oxide, which the added thickness mostly repeats.", "note": "This is one small glass. Its step scatters from glass to glass by 0.6 to 1.2 V, depending on the layer, so only the mean of many is a prediction. A state's shares are as the DFT code divides it among the atoms, and another division would give other shares.", "zero_of_the_shifts": "The blank only adds HfO₂ to HfO₂, which should shift nothing, yet its vacuum step lies 0.26 ± 0.05 V from that of the stack with no layer, for an unknown cause. So the zero of these shifts is unsure by about that much, and those from the blank were mostly more negative than the measured ones.", "threshold_shift_of_all_cells_V": {"mean": 0.003, "standard_error": 0.094, "cells": 128, "mean_from_the_stack_with_no_layer": 0.268}, "r2SCAN": {"vacuum_step_hafnia_less_silica_eV": -2.639, "slab_gap_eV": 3.829, "highest_filled_state_shares": {"O": 0.96, "Si": 0.02, "Hf": 0.01, "Al": 0.01, "B": 0.0}, "lowest_empty_state_shares": {"O": 0.39, "Si": 0.0, "Hf": 0.61, "Al": 0.0, "B": 0.0}, "threshold_shift_V": 0.958, "largest_force_left_eV_per_angstrom": 0.073, "dopants": {"Al": {"effective_coordination_number": 3.91, "oxygen_bond_angstrom": 1.765, "share_of_its_oxygens_on_Si": 0.47, "share_of_its_oxygens_on_Hf": 0.53}, "B": {"effective_coordination_number": 2.94, "oxygen_bond_angstrom": 1.37, "share_of_its_oxygens_on_Si": 0.08, "share_of_its_oxygens_on_Hf": 0.92}}, "Si_O_Si_bridges": 41, "oxygens_on_one_Si": 14, "O_O_bonds": 0}, "structure_from_the_learned_potentials": {"cell_angstrom": [10.5, 10.5, 29.0], "elements": "O O Si O O Si O Si Si O O O Si O O O O O O O O O O Si O O O O O Si Si O Si Si O O O O Si O O O O Si Si O Si Si Si O O Si Si O Si O O O Si O O O Si O Si O O Si O O O Si O O Hf O O O Hf O Hf O O O O O O Hf O O Hf O O O O O Hf O Hf O Hf O Hf O Hf Hf O Hf Hf Hf O Hf O O Hf O O Hf O Hf O Hf O O O O O O O O Hf Hf O Hf O O O O Hf O Hf O O O O Al O Al O B O O B O Al O O O O B O Al O B", "tags": "10111001000001111011110001100110010111100010001010000010110100100001101012122121121112211211112112221122221222212121212211221221111211122221121211111111111111111111", "positions_angstrom": [[7.482, 9.081, 15.331], [4.267, 9.809, 8.941], [2.11, 2.909, 10.702], [0.576, 5.553, 12.263], [9.752, 4.035, 13.729], [1.011, 0.326, 6.894], [6.202, 9.382, 7.021], [7.929, 0.052, 14.844], [4.406, 6.244, 7.363], [1.91, 1.123, 5.792], [3.037, 5.492, 7.753], [6.726, 3.792, 5.333], [10.164, 8.204, 6.781], [1.216, 6.723, 10.1], [9.047, 4.104, 11.169], [10.368, 0.111, 11.243], [8.073, 1.014, 16.148], [7.624, 4.59, 7.751], [2.277, 9.508, 10.648], [9.266, 0.233, 13.839], [3.194, 3.72, 11.517], [2.652, 1.456, 10.131], [8.337, 10.475, 8.011], [10.288, 6.881, 9.323], [7.386, 8.302, 9.06], [1.725, 3.838, 9.422], [7.942, 9.465, 11.426], [5.408, 3.419, 7.615], [9.9, 5.67, 8.317], [1.135, 9.776, 11.779], [3.729, 6.774, 13.697], [10.489, 1.35, 7.599], [3.357, 1.663, 6.319], [1.375, 6.832, 11.718], [8.288, 2.269, 6.68], [2.899, 6.717, 12.314], [4.15, 4.173, 16.299], [5.246, 7.329, 13.479], [7.838, 8.113, 10.59], [9.252, 4.658, 5.829], [2.946, 2.609, 7.6], [0.332, 9.541, 6.168], [1.707, 0.1, 13.048], [2.288, 4.052, 7.929], [7.985, 3.82, 6.361], [8.599, 2.178, 9.315], [8.026, 3.026, 10.561], [4.647, 9.438, 7.4], [2.81, 10.456, 9.463], [0.233, 6.815, 6.146], [1.908, 10.267, 8.118], [6.268, 4.406, 8.604], [8.918, 1.454, 7.918], [4.84, 5.424, 5.997], [6.653, 2.119, 13.259], [10.433, 8.205, 8.395], [0.78, 2.909, 11.694], [6.652, 3.718, 10.019], [7.622, 9.087, 7.675], [9.182, 7.179, 10.471], [4.16, 0.255, 6.547], [5.475, 5.844, 8.571], [10.324, 4.133, 12.227], [4.175, 7.852, 7.153], [10.364, 5.351, 6.785], [8.543, 8.26, 6.622], [1.026, 4.237, 6.927], [6.332, 6.456, 12.543], [6.637, 7.269, 11.214], [4.233, 2.712, 5.403], [7.748, 1.913, 11.843], [5.255, 3.833, 6.018], [8.153, 5.124, 18.563], [6.708, 0.687, 23.607], [6.679, 2.225, 19.539], [6.712, 4.187, 23.616], [1.457, 0.685, 23.607], [0.278, 2.027, 17.847], [2.753, 9.428, 23.238], [5.026, 5.695, 18.291], [4.038, 3.766, 18.233], [9.478, 2.435, 21.848], [5.367, 2.233, 18.063], [8.45, 6.415, 15.979], [5.318, 0.642, 20.048], [9.15, 7.687, 23.659], [6.756, 5.934, 21.655], [8.244, 4.859, 14.714], [5.802, 4.088, 19.942], [6.753, 9.437, 21.65], [1.576, 5.701, 19.477], [0.506, 0.738, 20.049], [2.938, 4.312, 19.912], [7.208, 7.72, 18.213], [6.758, 2.443, 21.653], [1.04, 2.474, 15.279], [0.979, 0.613, 14.766], [1.505, 5.931, 21.655], [2.755, 2.431, 23.241], [6.709, 7.688, 23.608], [6.865, 7.419, 16.184], [7.677, 6.195, 13.393], [8.005, 9.434, 23.233], [4.225, 9.43, 21.848], [0.091, 0.685, 22.133], [8.006, 2.433, 23.237], [7.8, 0.444, 19.222], [8.006, 5.934, 23.24], [2.754, 5.929, 23.242], [0.09, 7.684, 22.134], [3.898, 7.681, 23.665], [9.135, 0.893, 17.756], [3.903, 4.179, 23.667], [9.406, 4.068, 16.733], [5.339, 7.681, 22.137], [0.634, 7.537, 19.989], [4.228, 5.931, 21.854], [2.923, 8.652, 16.563], [1.457, 7.681, 23.61], [0.094, 4.184, 22.137], [2.886, 9.796, 18.577], [1.21, 9.397, 19.527], [9.15, 0.681, 23.658], [9.477, 9.435, 21.842], [5.656, 5.098, 12.099], [3.898, 0.676, 23.66], [1.508, 2.441, 21.654], [5.552, 7.688, 20.084], [5.987, 5.538, 15.545], [5.174, 2.438, 12.824], [6.465, 9.341, 19.271], [5.344, 4.183, 22.141], [0.226, 4.249, 20.015], [1.359, 2.602, 19.515], [6.772, 0.623, 13.854], [4.23, 2.434, 21.854], [1.504, 9.432, 21.651], [9.153, 4.182, 23.661], [5.339, 0.681, 22.135], [8.302, 2.8, 18.413], [6.633, 6.006, 19.495], [1.461, 4.184, 23.615], [1.028, 8.286, 17.166], [9.478, 5.934, 21.851], [0.77, 8.244, 12.257], [0.572, 3.366, 16.675], [2.98, 7.537, 14.894], [4.232, 0.626, 18.527], [7.181, 3.233, 14.272], [0.059, 9.212, 17.126], [2.934, 6.834, 18.273], [5.358, 9.953, 17.819], [8.646, 4.059, 17.894], [1.672, 4.229, 17.794], [8.852, 0.254, 12.056], [9.957, 9.524, 18.344], [2.524, 10.351, 15.762], [10.266, 10.12, 16.169], [4.717, 7.588, 16.931], [4.224, 6.727, 17.857], [3.041, 1.952, 18.677], [4.466, 3.992, 12.576], [4.009, 5.12, 14.14], [4.774, 4.928, 15.383]]}, "structure_after_r2SCAN": {"cell_angstrom": [10.5, 10.5, 29.0], "elements": "O O Si O O Si O Si Si O O O Si O O O O O O O O O O Si O O O O O Si Si O Si Si O O O O Si O O O O Si Si O Si Si Si O O Si Si O Si O O O Si O O O Si O Si O O Si O O O Si O O Hf O O O Hf O Hf O O O O O O Hf O O Hf O O O O O Hf O Hf O Hf O Hf O Hf Hf O Hf Hf Hf O Hf O O Hf O O Hf O Hf O Hf O O O O O O O O Hf Hf O Hf O O O O Hf O Hf O O O O Al O Al O B O O B O Al O O O O B O Al O B", "tags": "10111001000001111011110001100110010111100010001010000010110100100001101012122121121112211211112112221122221222212121212211221221111211122221121211111111111111111111", "positions_angstrom": [[7.442, 8.594, 15.09], [4.267, 9.809, 8.941], [2.066, 2.804, 10.663], [0.552, 5.384, 12.201], [9.846, 3.833, 13.743], [1.011, 0.326, 6.894], [6.202, 9.382, 7.021], [7.863, -0.415, 14.644], [4.406, 6.244, 7.363], [1.91, 1.123, 5.792], [3.037, 5.492, 7.753], [6.726, 3.792, 5.333], [10.164, 8.204, 6.781], [1.217, 6.644, 10.073], [8.923, 3.989, 11.289], [10.399, -0.118, 11.169], [7.975, 0.459, 16.016], [7.624, 4.59, 7.751], [2.303, 9.351, 10.582], [9.234, -0.118, 13.733], [3.129, 3.55, 11.559], [2.624, 1.36, 10.133], [8.337, 10.475, 8.011], [10.288, 6.881, 9.323], [7.386, 8.302, 9.06], [1.746, 3.808, 9.427], [7.874, 9.337, 11.417], [5.408, 3.419, 7.615], [9.9, 5.67, 8.317], [1.171, 9.565, 11.717], [3.669, 6.44, 13.697], [10.489, 1.35, 7.599], [3.357, 1.663, 6.319], [1.401, 6.641, 11.685], [8.288, 2.269, 6.68], [2.93, 6.459, 12.262], [4.091, 3.502, 16.064], [5.225, 6.994, 13.608], [7.8, 7.994, 10.581], [9.252, 4.658, 5.829], [2.946, 2.609, 7.6], [0.332, 9.541, 6.168], [1.767, -0.139, 12.988], [2.288, 4.052, 7.929], [7.985, 3.82, 6.361], [8.599, 2.178, 9.315], [7.959, 2.924, 10.571], [4.647, 9.438, 7.4], [2.804, 10.384, 9.455], [0.233, 6.815, 6.146], [1.908, 10.267, 8.118], [6.268, 4.406, 8.604], [8.918, 1.454, 7.918], [4.84, 5.424, 5.997], [6.641, 1.747, 13.153], [10.433, 8.205, 8.395], [0.689, 2.756, 11.575], [6.616, 3.652, 10.004], [7.622, 9.087, 7.675], [9.171, 7.112, 10.466], [4.16, 0.255, 6.547], [5.475, 5.844, 8.571], [10.301, 3.969, 12.201], [4.175, 7.852, 7.153], [10.364, 5.351, 6.785], [8.543, 8.26, 6.622], [1.026, 4.237, 6.927], [6.338, 6.214, 12.593], [6.689, 7.075, 11.302], [4.233, 2.712, 5.403], [7.718, 1.688, 11.75], [5.255, 3.833, 6.018], [8.021, 4.409, 18.439], [6.529, -0.123, 23.371], [6.509, 1.458, 19.303], [6.532, 3.376, 23.381], [1.278, -0.125, 23.371], [0.134, 1.379, 17.617], [2.573, 8.617, 23.002], [4.851, 4.938, 18.089], [3.904, 3.028, 17.981], [9.299, 1.625, 21.612], [5.199, 1.454, 17.828], [8.401, 5.903, 16.036], [5.115, -0.124, 19.797], [8.97, 6.877, 23.423], [6.577, 5.123, 21.419], [8.258, 4.384, 14.736], [5.638, 3.314, 19.698], [6.574, 8.627, 21.414], [1.456, 4.949, 19.232], [0.26, -0.033, 19.787], [2.792, 3.532, 19.684], [6.948, 7.049, 17.937], [6.578, 1.633, 21.417], [0.966, 1.952, 15.105], [1.021, 0.087, 14.739], [1.326, 5.121, 21.419], [2.576, 1.621, 23.005], [6.53, 6.878, 23.372], [6.779, 6.842, 15.766], [7.571, 5.976, 13.623], [7.825, 8.623, 22.998], [4.046, 8.619, 21.612], [-0.088, -0.125, 21.898], [7.826, 1.623, 23.002], [7.545, -0.342, 18.922], [7.826, 5.124, 23.004], [2.574, 5.119, 23.007], [-0.089, 6.874, 21.898], [3.719, 6.871, 23.429], [9.022, 0.173, 17.587], [3.724, 3.369, 23.431], [9.239, 3.412, 16.599], [5.16, 6.871, 21.901], [0.432, 6.723, 19.766], [4.048, 5.121, 21.618], [3.035, 8.188, 16.588], [1.277, 6.871, 23.374], [-0.085, 3.374, 21.902], [2.715, 9.16, 18.624], [0.971, 8.595, 19.281], [8.97, -0.129, 23.422], [9.297, 8.625, 21.606], [5.685, 4.858, 12.12], [3.718, -0.134, 23.425], [1.328, 1.631, 21.418], [5.365, 6.929, 19.86], [5.99, 4.84, 15.431], [5.18, 2.188, 12.766], [6.195, 8.57, 18.972], [5.165, 3.373, 21.905], [0.085, 3.469, 19.777], [1.197, 1.829, 19.311], [6.705, 0.224, 13.686], [4.051, 1.624, 21.618], [1.324, 8.622, 21.415], [8.974, 3.372, 23.425], [5.16, -0.129, 21.899], [8.186, 2.08, 18.301], [6.45, 5.272, 19.243], [1.281, 3.374, 23.38], [1.052, 7.803, 17.119], [9.298, 5.124, 21.615], [0.827, 8.051, 12.256], [0.424, 2.764, 16.497], [2.848, 7.206, 14.826], [4.011, -0.045, 18.322], [7.308, 2.744, 14.194], [-0.044, 8.564, 16.933], [2.843, 6.184, 18.098], [4.929, 9.143, 17.512], [8.509, 3.344, 17.781], [1.54, 3.632, 17.555], [8.89, 0.066, 11.965], [9.698, 8.735, 18.091], [2.543, 9.902, 15.824], [10.209, 9.5, 15.992], [4.632, 6.774, 16.645], [4.099, 5.985, 17.606], [2.84, 1.272, 18.362], [4.472, 3.737, 12.523], [3.943, 4.778, 14.085], [4.731, 4.362, 15.256]]}, "run_times": ["melt and quench of 2 cells with the learned potential PET-MAD, 64 runs (164 atoms): 2,103 to 6,297 s each on 4 vCPUs (AMD EPYC, Intel Xeon).", "r²SCAN relaxation, 128 runs (164 atoms): 118 to 925 s each on 16 vCPUs (AMD EPYC, Intel Xeon).", "HSE06 single point, 4 runs (164 atoms): 369 to 558 s each on 16 vCPUs (AMD EPYC)."]}